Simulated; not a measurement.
{"subject": "Diffusion of one Sn adatom at a close-packed step of Pt(100)", "series": ["Adatoms at a close-packed step of Pt(100), in which the adatom changes", "Sn adatoms at a close-packed step of metals' fcc (100) faces, in which the substrate's metal changes"], "substrate": "The cell has Pt₈₀ and one adatom, in 11.10 × 12.72 Å at 84°, and is 23.7 Å high. It was cut from the fcc crystal (a = 3.926 Å in r²SCAN+rVV10), with close-packed rows along x, and its lowest 40 atoms are held. The slab is the vicinal (9 1 1) face, whose straight steps have no kinks and lie only four or five rows apart. The clean slab was relaxed in each semilocal method, also from one random shake, which found nothing lower by over 0.02 eV. No other reconstruction was tried, whatever the real face does.", "method": {"r²SCAN+rVV10": "Plane-wave PAW in the DFT code, with a cutoff of 570 eV (the middle of a smooth one), 3 × 3 k-points centred on Γ, Gaussian smearing of 0.15 eV extrapolated to zero, and a dipole correction. Sites and saddles were run without spin, unless a test of each found a lower magnetic state. Each site and saddle is converged to 0.03 eV/Å on DFT's own forces, and each saddle's DFT curvature along its path is negative or nearly zero, unless a doubt says otherwise. Forces had an SCF tolerance of 1e-6 eV an atom, which is looser than the default. Each energy had the default, and the program's search for lower electronic states.", "PBEsol": "Converged in the same way at its own lattice constant (-0.2%), with a cutoff of 420 eV. Its points began at r²SCAN+rVV10's, and it had no search of its own for other sites or paths.", "RPBE": "Converged in the same way at its own lattice constant (+1.7%), with a cutoff of 420 eV. Its points began at r²SCAN+rVV10's, and it had no search of its own for other sites or paths.", "search": "The learned potential PET-MAD-S v1.6.0, corrected to this case's 34 r²SCAN+rVV10 points, proposed the structures. From 25 unlike places it found 5 sites and traced 7 paths between sites, and 3 exchanges with one surface atom, of which DFT followed the lowest if it came within about 0.6 eV of the hops. Every energy here is DFT's, but which sites a saddle joins, and the stability of each point in other directions, rest on that corrected potential.", "left_out": "The energies have no zero-point or thermal part, and no spin–orbit coupling. The cell is neutral, and the surface has no defects but those named."}, "known_errors": ["Against 5 measured barriers along steps, r²SCAN+rVV10's median error is 35% (0.27 eV), and against 10 measured Ehrlich–Schwoebel barriers it is 0.15 eV (120% of their mean size), with 0.68 eV the worst. PBEsol's are 39% and 136%, and RPBE's 30% and 98%. Always guessing the median measured value would err by 18% and 0.05 eV (44%), so both miss our marks. It was noticed afterwards that one measured descent probably counts from a trap at the step's brink. Counted so, r²SCAN+rVV10's median error falls to 0.10 eV (85%), which still misses. Real steps have kinks, at which descent can be easier. On flat faces, mostly of metals, r²SCAN+rVV10's barriers have a median error of 26% against 87 measurements, which misses our mark of 20%.", "Against 26 measured adsorption energies of metal atoms, nearly all on metals, r²SCAN+rVV10's median error is 26% (0.53 eV; always guessing the measured median gives 15%), and it binds too strongly in 21. That misses our mark of 10%.", "A harder search from other starts, begun on another potential, was made for 7 random cases of this sort (1 slower one had not ended, and may do worse). It changed none of 27 barriers by over 0.03 eV, and 1 more had a value in only one of the searches. Rearranged structures are only met by chance, and it met one over 0.1 eV below the usual search's lowest in none of those cases.", "In 4 random cases at steps, one more layer with a finer k-mesh and more vacuum changed barriers by a mean of 0.02 eV (4% of their mean size) and at most 0.05 eV, and adsorption energies by a mean of 0.01 eV (1% or less of their mean size) and at most 0.01 eV. It changed one case's Ehrlich–Schwoebel barriers by more, from +0.09 to -0.06 eV by a hop, and from -0.07 to -0.16 by exchange. Wider terraces weren't tried. "], "meanings": "An adsorption energy is from the clean slab and the free atom, and is negative where the atom binds. The terrace's hop runs along the step, between the first and second rows behind the edge's own. A barrier for descending counts from the lowest site at the brink, or from the terrace's if the brink has none. An Ehrlich–Schwoebel barrier is the descent's saddle less that of the terrace's hop. In an exchange the adatom takes the place of an atom of the edge, and pushes it out to the step's foot. Exchange on the terrace and along the foot isn't covered, though on some (100) faces it is the terrace's easier move.", "doubts": ["Some of these results are doubtful; see the notes after them."], "energies_eV": {"barrier for hopping on the terrace": {"r²SCAN+rVV10": 0.832, "PBEsol": 0.837, "RPBE": 0.704}, "barrier for hopping along the step's foot": {"r²SCAN+rVV10": 0.491, "PBEsol": 0.482, "RPBE": 0.414}, "barrier for descending by a hop": {"r²SCAN+rVV10": 0.96, "PBEsol": 0.976, "RPBE": 0.787}, "Ehrlich–Schwoebel barrier, by a hop": {"r²SCAN+rVV10": 0.268, "PBEsol": 0.241, "RPBE": 0.185}, "barrier for descending by exchange": {"r²SCAN+rVV10": 1.0, "PBEsol": 1.1, "RPBE": 0.899}, "Ehrlich–Schwoebel barrier, by exchange": {"r²SCAN+rVV10": 0.308, "PBEsol": 0.365, "RPBE": 0.298}, "energy at the step's foot, from the terrace": {"PBEsol": -0.101, "RPBE": -0.027}, "adsorption energy at the step's foot": {"r²SCAN+rVV10": -6.127, "PBEsol": -6.128, "RPBE": -5.014}}, "agreement_between_methods": ["The barrier for hopping along the step's foot spans 0.077 eV among these 3 methods, or 17% of their mean size.", "The adsorption energy at the step's foot spans 1.114 eV among these 3 methods, or 19% of their mean size.", "Of descent by a hop and descent by exchange, descent by a hop is lower in r²SCAN+rVV10, PBEsol and RPBE.", "They agree on the sign of each energy that more than one of them gives."], "rates_per_second": {"about": "At 25, 100, 250 and 400 °C, for crossing one copy of that saddle from the site that its barrier counts from, by transition-state theory with no tunnelling or recrossing. Every method takes r²SCAN+rVV10's prefactors, which treat the adatom alone, on a held slab, as a quantum harmonic oscillator. The prefactors haven't been checked against measurements, and an error of 0.1 eV in a barrier changes a rate 49-fold at 25 °C and 5.6-fold at 400 °C.", "hopping on the terrace": {"prefactor": "2.6e12, 2.6e12, 2.6e12, 2.6e12 (from vibrations of 3.1, 3.1 and 4.3 THz at the site, and 3.1 and 5.2 THz across the saddle)", "r²SCAN+rVV10": "2.2e-2, 1.5e1, 2.5e4, 1.5e6", "PBEsol": "1.8e-2, 1.3e1, 2.2e4, 1.4e6", "RPBE": "3.2e0, 8.0e2, 4.2e5, 1.4e7", "fastest_over_slowest": "1.8e2, 63, 19, 9.9"}, "hopping along the step's foot": {"prefactor": "2.9e12, 2.9e12, 2.9e12, 2.9e12 (from vibrations of 2.8, 3.3 and 4.0 THz at the site, and 2.9 and 4.5 THz across the saddle)", "r²SCAN+rVV10": "1.5e4, 6.8e5, 5.4e7, 6.1e8", "PBEsol": "2.1e4, 9.0e5, 6.6e7, 7.2e8", "RPBE": "2.9e5, 7.5e6, 3.0e8, 2.3e9", "fastest_over_slowest": "20, 11, 5.5, 3.8"}, "descending by a hop": {"prefactor": "2.5e12, 2.5e12, 2.5e12, 2.5e12 (from vibrations of 2.9, 3.0 and 4.3 THz at the site, and 3.0 and 5.2 THz across the saddle)", "r²SCAN+rVV10": "1.5e-4, 2.7e-1, 1.4e3, 1.6e5", "PBEsol": "7.8e-5, 1.6e-1, 9.7e2, 1.2e5", "RPBE": "1.2e-1, 5.8e1, 6.4e4, 3.1e6", "fastest_over_slowest": "1.6e3, 3.6e2, 66, 26"}, "descending by exchange": {"prefactor": "2.6e12, 2.6e12, 2.6e12, 2.6e12 (assumed to be that for hopping on the terrace, so these rates may be tenfold off or more)", "r²SCAN+rVV10": "3.2e-5, 8.0e-2, 6.0e2, 8.4e4", "PBEsol": "6.6e-7, 3.6e-3, 6.5e1, 1.5e4", "RPBE": "1.6e-3, 1.9e0, 5.6e3, 4.8e5", "fastest_over_slowest": "2.5e3, 5.2e2, 86, 32"}}, "sites_and_saddles_in_r²SCAN+rVV10": {"terrace site": {"nearest_neighbours_A": "4 Pt at 2.67", "distance_beyond_the_edge's_row_A": -4.07, "height_over_the_edge's_row_A": 1.94, "most_displaced_atom_of_the_slab": "Pt, by 0.11 Å", "adatom's_Bader_charge_e": 0.81, "adatom's_Hirshfeld_moment_muB": 0.0, "change_in_the_work_function_eV": -0.28, "atoms_around_the_adatom_A": "Sn 0.00 0.00 0.00; Pt 1.43 -1.17 -1.93; Pt -1.43 -1.17 -1.93; Pt 1.42 1.64 -1.56; Pt -1.42 1.64 -1.56; Pt 0.00 0.51 -3.67"}, "saddle on the terrace": {"energy_over_the_terrace_site_eV": 0.832, "nearest_neighbours_A": "2 Pt at 2.55", "distance_beyond_the_edge's_row_A": -4.06, "height_over_the_edge's_row_A": 2.28, "most_displaced_atom_of_the_slab": "Pt, by 0.11 Å", "adatom's_Bader_charge_e": 0.82, "adatom's_Hirshfeld_moment_muB": 0.0, "change_in_the_work_function_eV": -0.42, "adatom's_rough_share_of_the_motion_along_the_path": 0.96, "atoms_around_the_adatom_A": "Sn 0.00 0.00 0.00; Pt 0.00 -1.16 -2.27; Pt 0.00 1.71 -1.89; Pt -2.77 -1.08 -2.32; Pt -2.77 1.66 -1.96; Pt 2.78 -1.08 -2.32; Pt 2.78 1.66 -1.96"}, "site at the brink": {"energy_over_the_terrace_site_eV": 0.14, "nearest_neighbours_A": "2 Pt at 2.67, 2 Pt at 2.70", "distance_beyond_the_edge's_row_A": -1.32, "height_over_the_edge's_row_A": 1.91, "most_displaced_atom_of_the_slab": "Pt, by 0.12 Å", "adatom's_Bader_charge_e": 0.78, "adatom's_Hirshfeld_moment_muB": 0.0, "change_in_the_work_function_eV": -0.28, "atoms_around_the_adatom_A": "Sn 0.00 0.00 0.00; Pt 1.42 -1.16 -1.94; Pt -1.42 -1.16 -1.94; Pt 1.42 1.61 -1.64; Pt -1.42 1.61 -1.64; Pt 0.00 0.58 -3.72"}, "saddle of the descent by a hop": {"energy_over_the_terrace_site_eV": 1.1, "nearest_neighbours_A": "2 Pt at 2.55", "distance_beyond_the_edge's_row_A": 0.54, "height_over_the_edge's_row_A": 2.14, "most_displaced_atom_of_the_slab": "Pt, by 0.11 Å", "adatom's_Bader_charge_e": 0.78, "adatom's_Hirshfeld_moment_muB": 0.0, "change_in_the_work_function_eV": -0.5, "adatom's_rough_share_of_the_motion_along_the_path": 0.99, "atoms_around_the_adatom_A": "Sn 0.00 0.00 0.00; Pt 1.43 -0.19 -2.10; Pt -1.43 -0.19 -2.10; Pt 0.00 1.66 -3.55; Pt 1.39 -2.89 -2.54; Pt -1.39 -2.89 -2.54"}, "saddle of the descent by exchange": {"energy_over_the_terrace_site_eV": 1.14, "nearest_neighbours_A": "1 Pt at 2.53, 1 Pt at 2.57, 1 Pt at 2.63, 1 Pt at 2.87", "distance_beyond_the_edge's_row_A": -0.47, "height_over_the_edge's_row_A": 0.91, "most_displaced_atom_of_the_slab": "Pt, by 1.88 Å, with its neighbours 1 Pt at 2.50, 1 Sn at 2.53, 1 Pt at 2.71, 1 Pt at 2.86 Å", "adatom's_Bader_charge_e": 0.96, "adatom's_Hirshfeld_moment_muB": 0.0, "change_in_the_work_function_eV": -0.28, "adatom's_rough_share_of_the_motion_along_the_path": 0.35, "atoms_around_the_adatom_A": "Sn 0.00 0.00 0.00; Pt -1.01 2.32 -0.18; Pt -0.58 -2.23 -1.14; Pt 2.45 0.59 -0.75; Pt 0.82 -0.36 -2.73; Pt 2.24 -2.11 -1.15; Pt 0.90 2.41 -2.10; Pt -1.87 -0.39 -2.77; Pt -3.30 0.71 -0.80; Pt -2.04 2.40 -2.45; Pt -3.32 -2.08 -1.16"}, "site at the step's foot": {"nearest_neighbours_A": "2 Pt at 2.70, 2 Pt at 2.72, 1 Pt at 2.82", "distance_beyond_the_edge's_row_A": 2.9, "height_over_the_edge's_row_A": 0.18, "most_displaced_atom_of_the_slab": "Pt, by 0.14 Å", "adatom's_Bader_charge_e": 0.86, "adatom's_Hirshfeld_moment_muB": 0.0, "change_in_the_work_function_eV": -0.21, "atoms_around_the_adatom_A": "Sn 0.00 0.00 0.00; Pt -1.42 1.68 -1.56; Pt 1.42 1.69 -1.56; Pt 1.47 -1.03 -2.05; Pt -1.46 -1.03 -2.05; Pt 0.00 -2.76 -0.56; Pt 0.00 0.52 -3.80; Pt 2.82 -2.86 -0.60; Pt -2.82 -2.87 -0.60"}, "saddle along the step's foot": {"energy_over_the_terrace_site_eV": 0.385, "nearest_neighbours_A": "1 Pt at 2.60, 1 Pt at 2.72, 1 Pt at 2.74, 1 Pt at 3.02", "distance_beyond_the_edge's_row_A": 2.54, "height_over_the_edge's_row_A": 0.52, "most_displaced_atom_of_the_slab": "Pt, by 0.27 Å", "adatom's_Bader_charge_e": 0.84, "adatom's_Hirshfeld_moment_muB": 0.0, "change_in_the_work_function_eV": -0.23, "adatom's_rough_share_of_the_motion_along_the_path": 0.93, "atoms_around_the_adatom_A": "Sn 0.00 0.00 0.00; Pt -0.33 -0.64 -2.50; Pt -0.31 2.03 -1.77; Pt 1.10 -2.36 -0.84; Pt -1.70 -2.35 -0.86; Pt 2.51 -0.55 -2.26; Pt 2.46 2.09 -1.96; Pt -3.13 -0.56 -2.27"}}, "clean_surface": {"work_function_eV": {"r²SCAN+rVV10": 5.72, "PBEsol": 5.71, "RPBE": 5.43}}, "free_atom": {"moment_muB": {"r²SCAN+rVV10": 2.0, "PBEsol": 2.0, "RPBE": 2.0}, "has_fractional_occupations_in": ["PBEsol"]}, "notes_on_the_results": {"doubts": ["For the terrace site, saddle on the terrace, site at the brink, saddle of the descent by a hop, saddle of the descent by exchange, site at the step's foot, saddle along the step's foot and clean slab, the program warned in r²SCAN+rVV10 that it couldn't rule out a lower magnetic state."]}, "run_times": ["r²SCAN+rVV10 relaxation of a bulk metal in the DFT code (1 atoms): 10 s on 8 vCPUs (AMD EPYC).", "r²SCAN+rVV10 relaxation of a clean slab (80 atoms): 2,589 s on 16 vCPUs (AMD EPYC).", "search for sites and paths on the learned potential PET-MAD-S v1.6.0 (81 atoms): 334 s on 8 vCPUs (AMD EPYC).", "r²SCAN+rVV10 single points that steer the search in the DFT code, 5 runs (81 atoms): 16 to 27 s each on one H100.", "search for sites and paths on the learned potential PET-MAD-S v1.6.0, corrected to the DFT points so far, 4 runs (81 atoms): 267 to 458 s each on 8 vCPUs (AMD EPYC, Intel Xeon).", "r²SCAN+rVV10 points that settle a minimum, and its search for lower states, in the DFT code, 4 runs (81 atoms): 88 to 103 s each on one H100.", "r²SCAN+rVV10 points that settle a saddle, and its search for lower states, in the DFT code, 5 runs (81 atoms): 102 to 122 s each on one H100.", "r²SCAN+rVV10 single point of a clean slab, with the search for lower states, in the DFT code (80 atoms): 2,770 s on 16 vCPUs (Intel Xeon 6975P-C).", "r²SCAN+rVV10 states of a free atom in the DFT code (1 atoms): 113 s on 8 vCPUs (AMD EPYC).", "r²SCAN+rVV10 single points for the adatom's vibrations in the DFT code, 6 runs (81 atoms): 29 to 45 s each on one H100.", "PBEsol relaxation of a bulk metal in the DFT code (1 atoms): 7 s on 8 vCPUs (AMD EPYC).", "PBEsol relaxation of a clean slab, 2 runs (80 atoms): 91 to 442 s each on 16 vCPUs (AMD EPYC, Intel Xeon).", "PBEsol single point of a clean slab, with the search for lower states, in the DFT code (80 atoms): 520 s on 16 vCPUs (Intel Xeon).", "PBEsol states of a free atom in the DFT code (1 atoms): 70 s on 8 vCPUs (AMD EPYC).", "PBEsol points that settle a minimum, and its search for lower states, in the DFT code, 3 runs (81 atoms): 27 to 30 s each on one H100.", "PBEsol points that settle a saddle, and its search for lower states, in the DFT code, 5 runs (81 atoms): 32 to 51 s each on one H100.", "RPBE relaxation of a bulk metal in the DFT code (1 atoms): 8 s on 8 vCPUs (AMD EPYC).", "RPBE relaxation of a clean slab, 2 runs (80 atoms): 91 to 524 s each on 16 vCPUs (Intel Xeon, Intel Xeon 6975P-C).", "RPBE single point of a clean slab, with the search for lower states, in the DFT code (80 atoms): 491 s on 16 vCPUs (Intel Xeon).", "RPBE states of a free atom in the DFT code (1 atoms): 39 s on 8 vCPUs (AMD EPYC).", "RPBE points that settle a minimum, and its search for lower states, in the DFT code, 3 runs (81 atoms): 29 to 38 s each on one H100.", "RPBE points that settle a saddle, and its search for lower states, in the DFT code, 5 runs (81 atoms): 34 to 52 s each on one H100."]}